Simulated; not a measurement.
{"formula": "HgIn2Se3S", "space_group": "P1", "property": "refractive index and optical absorption", "method": {"name": "r²SCAN+rVV10 by independent particles, moved to HSE06's gap, without excitons, local fields, phonons or spin–orbit coupling", "program": "dft", "known_error": "In our tests on 54 crystals with direct gaps over 1.2 eV, it missed the refractive index measured below the gap by 3% on average, while Abbe numbers were about a quarter too high, and absorption near the edge was often only half the measured."}, "notes": ["If p, d or f levels of Hg form a band edge, spin–orbit coupling mixes them, which can shrink the spread between polarisations.", "The onsets share the error of HSE06's gap. In our tests on 150 semiconductors to which it gave 1 to 4 eV, HSE06 missed the measured gap by 0.3 eV on average, and was up to about 1 eV too narrow in ionic ones.", "The remaining notes are on the crystal's structure and ground state.", "Without spin–orbit coupling, a narrow gap in r²SCAN+rVV10 of a compound of Sb, Te, Hg or Tl can be too wide as well as too narrow."], "caution": "Some of these results are doubtful; see the notes after them.", "values": {"refractive_index_at_long_wavelengths": 2.67, "electronic_permittivity": 7.15, "refractive_index_at_589_nm": 2.98, "refractive_index_at_589_nm_by_polarisation": {"at 39° from a": 2.95, "at 33° from b": 2.96, "at 16° from c": 3.02}, "birefringence_at_long_wavelengths": 0.062, "birefringence_at_589_nm": 0.07, "abbe_number": null, "onset_of_direct_absorption_at_1_per_μm_eV": 1.62, "onset_above_band_gap_eV": 0.04, "onset_of_direct_absorption_at_10_per_μm_eV": 2.8, "direct_absorption_at_589_nm_per_μm": 5.3, "efficiency_of_an_ideal_solar_cell_0.5_μm_thick_by_direct_absorption_percent": 28.8}, "structure": {"cell": {"a": 5.815, "b": 5.837, "c": 7.047, "alpha": 65.5, "beta": 65.67, "gamma": 89.54}, "sites": [["Hg", "1a", 0, 0, 0], ["In", "1a", 0.2484, 0.7509, 0.5065], ["In", "1a", 0.4924, 0.5039, 1.0007], ["Se", "1a", 0.0859, 0.1399, 0.2827], ["Se", "1a", 0.6266, 0.5799, 0.2812], ["Se", "1a", 0.8568, 0.3732, 0.7209], ["S", "1a", 0.3952, 0.8861, 0.7366]], "relaxed_in": "r²SCAN+rVV10", "starting_structure": "a calculated one from the Open Quantum Materials Database"}, "ground_state": {"method": "r²SCAN+rVV10", "program": "dft", "energy_above_hull_meV_per_atom": 16, "magnetic_order": "none"}, "notes_on_the_results": {"notes": ["Every transition is moved up by 0.48 eV, which makes the least direct gap 1.57 eV, as in HSE06. That is also its band gap.", "The transition across r²SCAN+rVV10's least direct gap, at Γ, is allowed: its Kane energy 2|p|²/m is 5.93 eV, as a mean over polarisations. That is summed over the 2 transitions within about 0.03 eV of the lowest.", "Some polarisation reaches 1 per μm at 1.59 eV, and at 1.81 eV all of them do, a spread of 0.22 eV. The first polarisation lies at 14° from a and the last at 58° from c, 88° apart.", "Up to 9 eV, the mean ε₂, smoothed by 0.1 eV, has peaks of 7.7 at 3.6 eV and 9.4 at 5.9 eV.", "Light of 589 nm lies above the direct gap, so the index there is the real part of a complex one, which we haven't tested and which can change fast with the wavelength. The mean index rises by 0.0511 from 656 to 486 nm, for an Abbe number of 38.7, which doesn't count, since the crystal absorbs at or near those wavelengths.", "Sunlight (AM1.5G) offers 26.4 mA/cm² above the band gap of 1.57 eV, of which a film 500 nm thick on a mirror, with no reflection at its front, absorbs 24.6. With only the radiative loss of a perfect absorber with that gap, a film's efficiency would be 28.8%.", "Spin–orbit coupling, which is left out, narrows the least direct gap by 0.11 eV, and may move the onsets by as much."]}, "run_times": {"this_property": ["HSE06 single point with band energies (7 atoms, 100 k-points, bands at 4 k-points): 45 s on 16 vCPUs (Intel Xeon).", "r²SCAN+rVV10 single point with independent-particle optics (7 atoms, 100 k-points, 86 bands, k·p interpolation between the k-points): 59 s on 4 vCPUs (Intel Xeon).", "r²SCAN+rVV10 single point with independent-particle optics (7 atoms, 100 k-points, 1 k-point for the optics, 12 empty bands): 40 s on 4 vCPUs (Intel Xeon).", "Together these used 19 vCPU-minutes."]}}